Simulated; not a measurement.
{"reaction": "Si(iPr)4 → SiH(iPr)3 + propene", "what": "β-Hydride elimination from iPr in tetraisopropylsilane, in the gas", "ligands": {"iPr": "isopropyl"}, "about": "Each species is calculated as one uncharged molecule in vacuum, in its lowest form found, whatever its form in a real solid, liquid or vapour. Molecules are chosen to fill series, and some have never been made.", "series": ["β-Hydride elimination from iPr in M(iPr)4, in the gas", "β-Hydride elimination from X in SiX4, in the gas", "β-Hydride elimination from iPr in Si(iPr)Z3, in the gas"], "method": {"program": "The DFT code, in Gaussian basis sets, with all electrons and scalar relativity (X2C).", "structures": "Shapes, conformers and spins were searched with the learned potential OrbMol-v2. The lowest few of each spin were then relaxed in PBE0-D3(BJ), which also gave the harmonic vibrations. That used x2c-TZVPPall on C and H, and the energies' basis on other atoms.", "energies": "Single points on those structures, each with a search for lower electronic states, in x2c-TZVPPall (quadruple zeta from K on) with added diffuse functions, and with no counterpoise correction. Open shells are unrestricted, and so is a singlet where that lowers it. Each species has the spin that is lowest in ωB97M-V, which is the main method. ωB97M(2) is a double hybrid.", "CCSD(T)": "On restricted Hartree–Fock orbitals, in x2c-TZVPPall, plus MP2's change on going to x2c-QZVPPall with added diffuse functions. Hf to Hg instead have cc-pwCVTZ-PP and cc-pwCVQZ-PP, with core potentials. The valence is correlated, with any shells just under it, and the rest is frozen. It isn't extrapolated to a complete basis.", "thermal_terms": "An ideal gas at 1 bar, of rigid rotors with PBE0-D3(BJ)'s unscaled harmonic vibrations. The entropy of modes under about 100 cm⁻¹ is damped by Grimme's formula. Only one conformer counts, so entropies and free energies of floppy molecules are rough. All the methods share these terms, and the spin–orbit shift.", "charges_and_bond_orders": "Intrinsic charges and spin populations come from the DFT code's own form of intrinsic atomic orbitals, and bond orders are Wiberg–Mayer indices in similar orbitals.", "spin_orbit_coupling": "Only degenerate radicals' first-order lowering is counted, from their PBE0 orbitals, or for a free atom from the DFT code's built-in PBE atom."}, "check_against_measurements": "This kind of step is unchecked, as the check had no such case. On 16 measured enthalpies of reductive elimination (of H2, CH4, SiH4 or a halogen, mostly from groups 13 and 14), ωB97M-V is off by a mean of 11 kJ/mol (3.7%), and passes the marks that were set beforehand.", "check_of_the_search": "Of 139 random reactions that were searched again, with 2.5 times the effort and other random starts, 0 of 263 species and 2 of 32 saddles came out over 4 kJ/mol lower. The largest fall in a barrier was 41 kJ/mol (13%). The reaction enthalpies moved by a mean of 0.1 kJ/mol (0.04%). That leaves out 1 whose repeat hadn't ended.", "products_less_reactants": {"enthalpy_at_298_K_kJ_per_mol": {"ωB97M-V": 106.2, "PBE0-D3(BJ)": 113.8, "r²SCAN-D4": 103.4, "ωB97M(2)": 104.6, "CCSD(T)": 102.2}, "agreement": "The 5 values agree on its sign. They span 12 kJ/mol, or 11% of ωB97M-V's.", "its_parts_kJ_per_mol": {"ωB97M-V electronic energy": 122.1, "spin–orbit shift": 0.0, "PBE0-D3(BJ) zero-point energy": -17.7, "heating to 298 K": 1.7}, "PBE0-D3(BJ)_entropy_at_298_K_J_per_mol_K": 201, "ωB97M-V_Gibbs_energy_at_1_bar_kJ_per_mol": {"298 K": 46, "500 K": 5, "700 K": -36}, "D3(BJ)_dispersion's_part_of_PBE0's_value_kJ_per_mol": 26.9}, "barrier": {"path": "One step, in the reactant's spin, in which a hydrogen moves from the ligand's β carbon to the centre, through a four-membered ring. No other mechanism was searched, and one may be faster.", "search": "It's the lowest found in 40 tries with the learned potential OrbMol-v2, refined in PBE0-D3(BJ). It was followed downhill to both sides in PBE0-D3(BJ) too.", "check_against_measurements": "This reaction counts as unchecked, as the check had too few cases like it. A check on 9 measured activation energies (of β-hydride elimination from alkyls of B, Al and Ga, and of the decay of SiH4, Si2H6 and GeH4) missed its marks, as only 5 gave a saddle in PBE0. With ωB97M-V added for such saddles, 9 of the same cases give one, and ωB97M-V is off by a mean of 10 kJ/mol (6.3%), and most on Si2H6, whose saddle lies under its products. Its changes between like molecules are 83% off, and too few are clear for a verdict.", "from_the_separate_reactants_to_the_saddle_without_tunnelling": {"enthalpy_at_298_K_kJ_per_mol": {"ωB97M-V": 361.3, "PBE0-D3(BJ)": 351.4, "r²SCAN-D4": 342.3, "ωB97M(2)": 366.5, "CCSD(T)": 365.5}, "agreement": "The 5 values agree on its sign. They span 24 kJ/mol, or 7% of ωB97M-V's.", "its_parts_kJ_per_mol": {"ωB97M-V electronic energy": 377.3, "spin–orbit shift": 0.0, "PBE0-D3(BJ) zero-point energy": -14.7, "heating to 298 K": -1.3}, "PBE0-D3(BJ)_entropy_at_298_K_J_per_mol_K": 2, "ωB97M-V_Gibbs_energy_at_1_bar_kJ_per_mol": {"298 K": 361, "500 K": 359, "700 K": 357}, "D3(BJ)_dispersion's_part_of_PBE0's_value_kJ_per_mol": -2.3}, "saddle_in_PBE0-D3(BJ)": {"imaginary_wavenumber_cm⁻¹": 856, "breaking": [{"bond": "C–H", "length_Å": 1.479, "order": 0.35}, {"bond": "Si–C", "length_Å": 2.382, "order": 0.24}], "forming": [{"bond": "Si–H", "length_Å": 1.629, "order": 0.38}], "moving_hydrogen's_intrinsic_charge_e": -0.09, "centre's_intrinsic_charge_e": 1.13, "atoms_Å": "Si 0.000 0.000 0.000; C 2.501 -1.148 0.448; C 1.584 -0.069 1.029; C 2.327 1.252 1.176; H 2.848 -0.890 -0.555; H 2.010 -2.121 0.385; H 3.388 -1.270 1.078; H 1.280 -0.402 2.025; H 1.698 2.033 1.606; H 3.196 1.133 1.831; H 2.689 1.618 0.214; C -0.870 -2.298 1.496; C -1.056 -1.612 0.144; C -0.823 -2.640 -0.964; H -1.579 -3.123 1.608; H -1.011 -1.620 2.335; H 0.132 -2.727 1.580; H -2.101 -1.284 0.074; H 0.216 -2.975 -0.991; H -1.439 -3.526 -0.784; H -1.074 -2.265 -1.956; C 1.441 1.056 -2.293; C 0.360 0.059 -1.904; C -0.934 0.409 -2.636; H 1.512 1.157 -3.381; H 1.221 2.051 -1.892; H 2.428 0.768 -1.927; H 0.681 -0.941 -2.215; H -1.760 -0.264 -2.393; H -1.254 1.425 -2.380; H -0.800 0.386 -3.722; C -0.699 1.018 3.158; C -1.319 0.812 1.809; C -1.224 1.784 0.801; H 0.093 1.770 3.123; H -1.430 1.363 3.900; H -0.246 0.110 3.570; H -2.183 0.164 1.761; H -2.021 1.867 0.066; H -0.147 1.610 -0.199; H -0.760 2.746 1.015"}}, "rates": {"method": "Transition-state theory for this one path, with no tunnelling or recrossing. It's capped where the step or its reverse would outrun the collisions of hard spheres 5 Å across. It's the forward rate alone, in the high-pressure limit, so a small molecule at a reactor's pressure can be far slower, and a surface far faster. The rates aren't checked against measurements, and an error of 10 kJ/mol changes one 8-fold at 300 °C. The methods share their entropies, whose error can be tenfold too, and isn't in the spread.", "200 °C": {"log10_of_the_rate_per_s": {"ωB97M-V": -26.7, "PBE0-D3(BJ)": -25.6, "r²SCAN-D4": -24.6, "ωB97M(2)": -27.2, "CCSD(T)": -27.1}, "spread_across_methods_in_powers_of_ten": 2.7, "in_ωB97M-V": {"set_by": "the saddle", "ΔH_kJ_per_mol": 361, "log10_of_the_prefactor_of_exp(−ΔH/RT)_per_s": 13.2}}, "300 °C": {"log10_of_the_rate_per_s": {"ωB97M-V": -19.6, "PBE0-D3(BJ)": -18.7, "r²SCAN-D4": -17.8, "ωB97M(2)": -20.1, "CCSD(T)": -20.0}, "spread_across_methods_in_powers_of_ten": 2.2, "in_ωB97M-V": {"set_by": "the saddle", "ΔH_kJ_per_mol": 361, "log10_of_the_prefactor_of_exp(−ΔH/RT)_per_s": 13.3}}, "400 °C": {"log10_of_the_rate_per_s": {"ωB97M-V": -14.6, "PBE0-D3(BJ)": -13.8, "r²SCAN-D4": -13.1, "ωB97M(2)": -15.0, "CCSD(T)": -14.9}, "spread_across_methods_in_powers_of_ten": 1.9, "in_ωB97M-V": {"set_by": "the saddle", "ΔH_kJ_per_mol": 361, "log10_of_the_prefactor_of_exp(−ΔH/RT)_per_s": 13.4}}}, "species": [{"species": "Si(iPr)4", "name": "tetraisopropylsilane", "formula": "C12H28Si", "spin": "singlet", "starts_relaxed": {"by the learned potential": 36, "by DFT, until clearly higher": 2}, "in_PBE0-D3(BJ)": {"bonds_to_the_centre": [{"ligand": "iPr", "count": 4, "distances_Å": {"Si–C": 1.904}, "bond_order": 0.86, "relaxed_force_constant_N_per_m": 251, "ligand's_intrinsic_charge_e": -0.27}], "angles_degrees": {"C–Si–C": [107, 114]}, "centre's_charge_e": {"intrinsic": 1.06, "Bader": 2.77}, "dipole_moment_D": 0.0, "highest_filled_level_eV": -7.25, "orbital_gap_eV": 7.01, "zero_point_energy_kJ_per_mol": 989.5, "entropy_at_298_K_J_per_mol_K": 564, "strongest_harmonic_infrared_bands_[cm⁻¹,km/mol]": [[683, 124], [3030, 366], [3094, 256], [3111, 74], [3124, 118]], "atoms_Å": "Si 0.000 0.000 0.000; C 2.461 1.534 0.141; C 1.760 0.285 0.667; C 1.829 0.232 2.192; H 1.950 2.448 0.450; H 2.523 1.545 -0.948; H 3.485 1.592 0.526; H 2.320 -0.579 0.286; H 1.345 -0.657 2.602; H 2.868 0.230 2.537; H 1.345 1.104 2.638; C 0.589 -2.834 0.230; C -0.492 -1.781 0.460; C -1.809 -2.214 -0.180; H 0.248 -3.816 0.573; H 1.510 -2.604 0.767; H 0.841 -2.934 -0.828; H -0.658 -1.728 1.544; H -1.696 -2.352 -1.258; H -2.149 -3.169 0.232; H -2.608 -1.486 -0.025; C -1.314 0.472 -2.546; C 0.049 0.341 -1.872; C 0.929 -0.650 -2.630; H -1.197 0.725 -3.605; H -1.883 -0.458 -2.499; H -1.925 1.254 -2.091; H 0.534 1.324 -1.940; H 1.918 -0.761 -2.180; H 0.470 -1.641 -2.660; H 1.073 -0.333 -3.668; C -1.736 0.827 2.175; C -1.318 1.155 0.745; C -0.948 2.631 0.619; H -2.535 1.498 2.506; H -2.109 -0.194 2.273; H -0.908 0.941 2.878; H -2.196 0.984 0.109; H -1.791 3.271 0.900; H -0.653 2.903 -0.397; H -0.118 2.887 1.281"}}, {"species": "SiH(iPr)3", "name": "triisopropylsilane", "formula": "C9H22Si", "spin": "singlet", "starts_relaxed": {"by the learned potential": 32, "by DFT, until clearly higher": 2}, "in_PBE0-D3(BJ)": {"bonds_to_the_centre": [{"ligand": "H", "count": 1, "distances_Å": {"Si–H": 1.498}, "bond_order": 0.92, "relaxed_force_constant_N_per_m": 264, "ligand's_intrinsic_charge_e": -0.15}, {"ligand": "iPr", "count": 3, "distances_Å": {"Si–C": 1.899}, "bond_order": 0.88, "relaxed_force_constant_N_per_m": 256, "ligand's_intrinsic_charge_e": -0.26}], "angles_degrees": {"C–Si–C": [111, 112], "C–Si–H": [107, 108]}, "centre's_charge_e": {"intrinsic": 0.93, "Bader": 2.75}, "dipole_moment_D": 0.62, "highest_filled_level_eV": -7.43, "orbital_gap_eV": 7.23, "zero_point_energy_kJ_per_mol": 762.5, "entropy_at_298_K_J_per_mol_K": 500, "strongest_harmonic_infrared_bands_[cm⁻¹,km/mol]": [[781, 92], [798, 131], [2149, 128], [3029, 254], [3093, 192]], "atoms_Å": "Si 0.000 0.000 0.000; H 1.175 0.488 0.790; C -0.360 -0.842 -2.711; C 0.429 0.138 -1.844; C 1.927 0.017 -2.111; H -0.091 -1.877 -2.485; H -1.439 -0.749 -2.570; H -0.151 -0.679 -3.772; H 0.125 1.154 -2.129; H 2.500 0.754 -1.546; H 2.306 -0.970 -1.833; H 2.148 0.161 -3.173; C 0.901 -2.667 0.338; C -0.332 -1.786 0.528; C -0.824 -1.855 1.971; H 1.741 -2.299 0.933; H 0.700 -3.695 0.656; H 1.228 -2.704 -0.703; H -1.128 -2.167 -0.124; H -0.991 -2.892 2.278; H -0.088 -1.428 2.660; H -1.761 -1.314 2.114; C -1.146 2.585 0.190; C -1.464 1.114 0.443; C -2.758 0.705 -0.254; H -0.241 2.902 0.712; H -0.998 2.783 -0.875; H -1.966 3.228 0.524; H -1.603 0.984 1.524; H -3.599 1.317 0.086; H -3.016 -0.341 -0.068; H -2.682 0.838 -1.336"}}, {"species": "propene", "name": "propene", "formula": "C3H6", "smiles": "C=CC", "spin": "singlet"}], "run_times": ["search over shapes, conformers and spins, with the learned potential OrbMol-v2, 3 runs (9 to 41 atoms): 18 to 204 s each on 4 vCPUs (AMD EPYC).", "PBE0-D3(BJ) relaxations and vibrations, in the DFT code, 2 runs (32 to 41 atoms): 109 to 260 s each on 16 vCPUs (AMD EPYC).", "single points in four functionals, with PBE0's charges and bond orders, in the DFT code, 3 runs (32 to 41 atoms): 105 to 232 s each on 16 vCPUs (AMD EPYC).", "PBE0-D3(BJ) relaxations and vibrations, in the DFT code (9 atoms): 12 s on 4 vCPUs (AMD EPYC).", "single points in four functionals, with PBE0's charges and bond orders, in the DFT code (9 atoms): 27 s on 4 vCPUs (AMD EPYC).", "CCSD(T) in a triple-zeta basis, and MP2 in a quadruple-zeta one, in the DFT code, 3 runs (32 to 41 atoms): 36 to 92 s each on one H200.", "CCSD(T) in a triple-zeta basis, and MP2 in a quadruple-zeta one, in the DFT code (9 atoms): 7 s on 8 vCPUs (AMD EPYC).", "search for the saddle point, with the learned potential OrbMol-v2 (41 atoms): 3,746 s on 4 vCPUs (AMD EPYC).", "PBE0-D3(BJ) saddle search and vibrations, in the DFT code (41 atoms): 462 s on 16 vCPUs (AMD EPYC)."]}